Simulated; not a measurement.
{"material": "amorphous SiO₂/largely crystalline HfO₂ with an oxide layer of 50% Ag and 50% Dy", "family": "dipole layers between amorphous silica and largely crystalline hafnia", "design": {"dopant": "Ag", "codopant": "Dy", "share": 50}, "added_cations_1e14_per_cm2": {"Ag": 3.63, "Dy": 3.63}, "method": "Learned potentials made this structure. NEP89 quenched the two films, and PET-MAD relaxed them, and then, with every mass set to 25 u, melted the middle of the stack at 5000 K, held it at 3200 K for 4.5 ps, cooled it to 1400 K in 9 ps and then to 100 K, and relaxed it. r²SCAN in our DFT code at 500 eV (PAW, Γ point, dipole correction) then relaxed it for up to 12 steps, towards 0.12 eV/Å. Atoms tagged 0 stayed where the potentials put them, and those tagged 2 moved as one body. The undoped stacks' and crystalline oxides' values were calculated beforehand in our DFT code, with the same PAW files. A threshold shift is the vacuum step of a blank, which is the same stack with a layer of HfO₂, less this stack's. The learned potential is poor for open 4f shells, so it melted Y in place of Dy, and only the DFT relaxation tells the two apart. There Dy is trivalent, with its 4f electrons held in the core, so their levels are left out of the gap.", "check_against_measurements": "This method missed its check: for six elements, differences between mean shifts were 0.32 V off, where 0.25 was allowed and predicting no change gives 0.44. That supports a large change's direction, and not its size. The other quantities are unchecked. No measured shift was compared for Ag. Measured with Dy alone, in other stacks: about −0.25 V from a 1 nm cap, of which an unknown share reached the interface (Van Elshocht et al., Journal of Vacuum Science and Technology B 27, 209, 2009).", "limits": "There is no silicon channel, gate metal or fixed charge, and the layer was put at the interface by hand. The potentials have no explicit long-range electrostatics. PET-MAD's energies favour large dipoles more than r²SCAN's do, so it probably exaggerates differences between layers. The slab's free faces can set its gap. The melt's height is fixed by an assumed volume for each oxide, which the added thickness mostly repeats.", "note": "This is one small glass. Its step scatters from glass to glass by 0.6 to 1.2 V, depending on the layer, so only the mean of many is a prediction. A state's shares are as our DFT code divides it among the atoms, and another division would give other shares.", "caution": "Some of these results are doubtful; see the notes after them.", "zero_of_the_shifts": "The blank only adds HfO₂ to HfO₂, which should shift nothing, yet its vacuum step lies 0.26 ± 0.05 V from that of the stack with no layer, for an unknown cause. So the zero of these shifts is unsure by about that much, and those from the blank were mostly more negative than the measured ones.", "threshold_shift_of_all_cells_V": {"mean": -0.834, "standard_error": 0.084, "cells": 120, "mean_from_the_stack_with_no_layer": -0.566}, "r2SCAN": {"vacuum_step_hafnia_less_silica_eV": 0.23, "slab_gap_eV": 2.549, "highest_filled_state_shares": {"O": 0.48, "Si": 0.0, "Hf": 0.05, "Ag": 0.47, "Dy": 0.0}, "lowest_empty_state_shares": {"O": 0.5, "Si": 0.07, "Hf": 0.03, "Ag": 0.35, "Dy": 0.05}, "threshold_shift_V": -1.026, "largest_force_left_eV_per_angstrom": 0.09, "dopants": {"Ag": {"effective_coordination_number": 3.5, "oxygen_bond_angstrom": 2.32, "share_of_its_oxygens_on_Si": 0.43, "share_of_its_oxygens_on_Hf": 0.71}, "Dy": {"effective_coordination_number": 4.91, "oxygen_bond_angstrom": 2.217, "share_of_its_oxygens_on_Si": 0.82, "share_of_its_oxygens_on_Hf": 0.29}}, "Si_O_Si_bridges": 38, "oxygens_on_one_Si": 20, "O_O_bonds": 0}, "structure_from_the_learned_potentials": {"cell_angstrom": [10.5, 10.5, 29.0], "elements": "O Si O O Si O O O Si O O O Si Si O O Si O O Si Si Si O O O O O O O Si Si O O Si O Si Si O Si O O O O O O O Si O O Si O Si O Si O Si O O O Si O O O Si O O Si Si O O O O O O Hf O O Hf O Hf O Hf O O Hf O O O O O O Hf O O Hf Hf O O Hf O Hf O O O O O O Hf Hf Hf O Hf O Hf Hf O Hf O O O O Hf O O O Hf Hf O O Hf O O O Hf O O Hf O O O Hf O O O O Ag O O O O O O Ag O Dy Ag Dy Dy Ag Dy", "tags": "1110100111100111100000000110110111001101000010001111101001101001000010112221222212112121221121211111221121111122211211221122122112221211122212211111111111111111", "positions_angstrom": [[2.989, 7.597, 15.523], [1.545, 2.027, 16.326], [6.046, 6.242, 9.395], [5.727, 4.44, 7.55], [7.328, 8.274, 14.826], [9.86, 3.636, 6.15], [4.069, 10.345, 7.889], [7.62, 8.097, 10.791], [0.724, 1.686, 13.179], [6.745, 3.94, 10.036], [5.761, 8.528, 15.296], [3.89, 1.062, 5.546], [5.192, 7.603, 6.334], [6.237, 2.49, 10.757], [0.94, 4.56, 10.143], [3.295, 5.618, 9.242], [1.668, 5.851, 9.429], [2.062, 2.992, 5.899], [9.553, 6.292, 6.308], [6.739, 4.906, 8.708], [4.602, 10.347, 6.343], [10.162, 10.208, 6.776], [0.714, 2.523, 8.086], [4.682, 3.587, 5.462], [3.867, 2.398, 7.805], [0.564, 8.772, 14.964], [2.1, 1.169, 12.497], [0.279, 1.008, 5.979], [9.476, 2.731, 9.925], [8.578, 8.728, 9.628], [3.622, 2.554, 6.185], [1.542, 7.061, 10.498], [7.197, 7.178, 13.61], [2.709, 7.951, 11.21], [6.201, 0.14, 6.511], [4.479, 6.776, 9.178], [1.362, 7.494, 15.463], [0.787, 1.141, 10.326], [4.22, 1.172, 8.831], [5.18, 2.899, 11.976], [7.399, 4.626, 5.574], [4.439, 8.884, 5.636], [8.222, 4.952, 8.021], [5.248, 6.187, 5.54], [5.63, 1.617, 9.512], [1.017, 6.368, 8.016], [5.783, 4.693, 5.957], [9.318, 7.638, 8.644], [5.912, 3.46, 14.663], [5.156, 3.922, 13.25], [3.307, 1.058, 10.12], [2.092, 0.539, 11.007], [1.042, 1.566, 14.793], [8.778, 4.847, 6.474], [9.5, 9.669, 10.514], [7.301, 9.563, 7.014], [8.658, 9.953, 6.235], [0.352, 3.116, 12.365], [2.945, 2.802, 16.25], [10.303, 7.266, 7.4], [7.369, 1.643, 11.454], [10.142, 0.188, 8.33], [4.367, 7.405, 7.705], [10.209, 3.793, 10.962], [7.586, 9.566, 8.616], [0.325, 8.695, 6.746], [10.347, 1.604, 9.098], [0.586, 2.57, 6.471], [5.656, 5.33, 12.598], [6.732, 8.081, 6.611], [9.932, 0.736, 13.147], [4.13, 7.829, 10.345], [8.756, 9.495, 21.524], [5.256, 6.772, 21.723], [1.757, 8.246, 23.109], [5.345, 7.037, 18.836], [3.498, 1.851, 23.532], [0.003, 0.41, 22.002], [5.25, 4.243, 21.526], [0.003, 5.659, 22.009], [8.765, 4.447, 15.459], [5.259, 8.246, 23.113], [5.694, 3.802, 17.39], [2.994, 7.383, 12.662], [7.004, 0.408, 22.01], [3.197, 5.71, 19.96], [7.002, 1.848, 23.538], [7.945, 1.461, 15.741], [0.006, 9.542, 23.476], [1.754, 6.772, 21.721], [3.742, 4.387, 13.951], [8.829, 4.444, 19.392], [1.753, 1.522, 21.716], [9.126, 5.767, 17.858], [8.75, 2.995, 23.113], [4.513, 7.587, 17.022], [2.854, 8.294, 18.262], [0.414, 8.241, 19.168], [9.252, 8.008, 17.933], [6.951, 5.087, 19.833], [1.751, 2.994, 23.11], [7.01, 9.542, 23.486], [0.688, 7.088, 16.952], [9.248, 10.139, 17.638], [3.506, 7.102, 23.532], [7.813, 8.118, 19.19], [3.346, 0.238, 19.873], [1.617, 3.686, 19.568], [8.932, 1.07, 19.039], [4.257, 4.316, 16.051], [0.003, 1.847, 23.534], [3.504, 5.659, 22.007], [8.755, 6.772, 21.722], [6.054, 8.834, 19.526], [1.77, 9.99, 19.025], [8.753, 1.525, 21.72], [10.452, 5.005, 16.47], [0.168, 5.45, 19.969], [3.508, 9.544, 23.484], [0.008, 7.1, 23.537], [8.147, 2.879, 18.182], [1.725, 6.71, 18.842], [5.262, 9.493, 21.527], [5.254, 1.521, 21.724], [7.131, 0.347, 19.779], [8.757, 8.246, 23.11], [7.004, 5.658, 22.011], [1.382, 4.851, 17.965], [5.261, 6.079, 15.712], [3.504, 0.408, 22.007], [6.994, 4.29, 23.487], [1.76, 9.493, 21.523], [1.549, 0.729, 17.334], [5.25, 2.996, 23.112], [3.706, 5.641, 17.519], [0.098, 0.346, 19.884], [4.944, 4.883, 19.144], [8.745, 4.245, 21.529], [7.008, 7.098, 23.538], [1.751, 4.243, 21.527], [7.406, 3.243, 16.211], [10.496, 4.29, 23.483], [3.499, 4.293, 23.484], [3.569, 3.28, 19.247], [0.308, 3.023, 16.652], [5.039, 1.534, 18.922], [8.356, 8.009, 16.067], [10.253, 2.845, 19.526], [2.192, 9.454, 11.138], [9.148, 4.908, 11.47], [5.331, 9.405, 17.815], [0.932, 5.974, 14.849], [1.964, 5.151, 12.721], [7.95, 9.611, 14.121], [7.37, 6.166, 11.619], [6.445, 0.251, 16.616], [4.761, 7.001, 13.888], [9.653, 10.408, 15.333], [9.686, 5.535, 13.531], [8.271, 10.353, 12.07]]}, "structure_after_r2SCAN": {"cell_angstrom": [10.5, 10.5, 29.0], "elements": "O Si O O Si O O O Si O O O Si Si O O Si O O Si Si Si O O O O O O O Si Si O O Si O Si Si O Si O O O O O O O Si O O Si O Si O Si O Si O O O Si O O O Si O O Si Si O O O O O O Hf O O Hf O Hf O Hf O O Hf O O O O O O Hf O O Hf Hf O O Hf O Hf O O O O O O Hf Hf Hf O Hf O Hf Hf O Hf O O O O Hf O O O Hf Hf O O Hf O O O Hf O O Hf O O O Hf O O O O Ag O O O O O O Ag O Dy Ag Dy Dy Ag Dy", "tags": "1110100111100111100000000110110111001101000010001111101001101001000010112221222212112121221121211111221121111122211211221122122112221211122212211111111111111111", "positions_angstrom": [[2.97, 7.712, 15.399], [1.499, 2.142, 16.242], [6.046, 6.249, 9.376], [5.727, 4.44, 7.55], [7.337, 8.344, 14.751], [9.86, 3.636, 6.15], [4.069, 10.345, 7.889], [7.575, 8.124, 10.763], [0.707, 1.73, 13.119], [6.741, 3.946, 10.02], [5.766, 8.608, 15.176], [3.89, 1.062, 5.546], [5.192, 7.603, 6.334], [6.201, 2.523, 10.745], [0.951, 4.546, 10.088], [3.302, 5.615, 9.233], [1.675, 5.845, 9.414], [2.062, 2.992, 5.899], [9.553, 6.292, 6.308], [6.739, 4.906, 8.708], [4.602, 10.347, 6.343], [10.162, 10.208, 6.776], [0.714, 2.523, 8.086], [4.682, 3.587, 5.462], [3.867, 2.398, 7.805], [0.555, 8.892, 14.815], [2.094, 1.192, 12.475], [0.279, 1.008, 5.979], [9.465, 2.731, 9.904], [8.572, 8.723, 9.627], [3.622, 2.554, 6.185], [1.525, 7.067, 10.458], [7.233, 7.221, 13.556], [2.678, 7.955, 11.187], [6.201, 0.14, 6.511], [4.479, 6.776, 9.178], [1.34, 7.616, 15.336], [0.786, 1.146, 10.318], [4.22, 1.172, 8.831], [5.106, 2.962, 11.908], [7.399, 4.626, 5.574], [4.439, 8.884, 5.636], [8.222, 4.952, 8.021], [5.248, 6.187, 5.54], [5.632, 1.621, 9.498], [1.017, 6.368, 8.016], [5.783, 4.693, 5.957], [9.318, 7.638, 8.644], [5.886, 3.55, 14.561], [5.107, 4.006, 13.174], [3.306, 1.061, 10.113], [2.089, 0.545, 10.997], [0.991, 1.626, 14.728], [8.778, 4.847, 6.474], [9.511, 9.652, 10.503], [7.301, 9.563, 7.014], [8.658, 9.953, 6.235], [0.351, 3.161, 12.312], [2.898, 2.912, 16.137], [10.303, 7.266, 7.4], [7.338, 1.713, 11.469], [10.142, 0.188, 8.33], [4.367, 7.405, 7.705], [10.207, 3.82, 10.911], [7.586, 9.566, 8.616], [0.325, 8.695, 6.746], [10.347, 1.604, 9.098], [0.586, 2.57, 6.471], [5.621, 5.4, 12.5], [6.732, 8.081, 6.611], [9.912, 0.794, 13.054], [4.116, 7.831, 10.34], [8.754, 9.665, 21.387], [5.255, 6.942, 21.586], [1.756, 8.417, 22.972], [5.328, 7.176, 18.702], [3.497, 2.021, 23.396], [0.001, 0.58, 21.866], [5.248, 4.413, 21.389], [0.002, 5.829, 21.873], [8.716, 4.578, 15.409], [5.257, 8.416, 22.976], [5.672, 3.939, 17.288], [2.934, 7.386, 12.634], [7.003, 0.578, 21.873], [3.194, 5.862, 19.828], [7.0, 2.018, 23.401], [7.924, 1.573, 15.613], [0.005, 9.712, 23.339], [1.753, 6.942, 21.584], [3.707, 4.493, 13.873], [8.828, 4.582, 19.274], [1.751, 1.693, 21.58], [9.137, 5.922, 17.766], [8.749, 3.165, 22.977], [4.482, 7.726, 16.9], [2.844, 8.436, 18.15], [0.405, 8.361, 19.07], [9.238, 8.139, 17.872], [6.954, 5.234, 19.691], [1.749, 3.164, 22.973], [7.008, 9.712, 23.349], [0.689, 7.231, 16.833], [9.239, 10.268, 17.527], [3.504, 7.272, 23.396], [7.768, 8.273, 19.078], [3.35, 0.384, 19.736], [1.615, 3.82, 19.456], [8.929, 1.209, 18.923], [4.21, 4.431, 15.982], [0.001, 2.017, 23.397], [3.502, 5.829, 21.871], [8.754, 6.943, 21.585], [6.004, 8.984, 19.404], [1.766, 10.107, 18.94], [8.752, 1.695, 21.584], [10.448, 5.146, 16.378], [0.184, 5.59, 19.833], [3.507, 9.714, 23.347], [0.006, 7.27, 23.4], [8.136, 3.012, 18.066], [1.726, 6.831, 18.712], [5.26, 9.663, 21.391], [5.253, 1.691, 21.587], [7.116, 0.496, 19.644], [8.756, 8.416, 22.974], [7.002, 5.828, 21.874], [1.374, 4.967, 17.83], [5.234, 6.172, 15.6], [3.502, 0.579, 21.87], [6.992, 4.46, 23.35], [1.759, 9.664, 21.386], [1.508, 0.856, 17.252], [5.249, 3.166, 22.975], [3.66, 5.791, 17.397], [0.093, 0.491, 19.758], [4.952, 5.033, 19.034], [8.743, 4.415, 21.392], [7.006, 7.268, 23.401], [1.749, 4.413, 21.39], [7.371, 3.342, 16.116], [10.494, 4.46, 23.346], [3.498, 4.464, 23.347], [3.571, 3.435, 19.122], [0.263, 3.15, 16.52], [5.072, 1.693, 18.821], [8.354, 8.107, 15.993], [10.253, 2.988, 19.404], [2.177, 9.464, 11.109], [9.166, 4.96, 11.378], [5.311, 9.537, 17.674], [0.882, 6.097, 14.738], [1.838, 5.216, 12.756], [7.946, 9.682, 14.048], [7.387, 6.198, 11.599], [6.436, 0.367, 16.497], [4.767, 7.087, 13.791], [9.639, 10.5, 15.266], [9.502, 5.494, 13.524], [8.256, 10.407, 12.022]]}, "notes_on_the_results": {"known_limit": "Where our DFT code holds a lanthanide's 4f shell in the core, it uses pslibrary's PAW files with an added f projector. That projector was set by agreement with VASP, so a repeat in VASP isn't wholly independent. "}, "run_times": ["melt and quench of 2 cells with the learned potential PET-MAD, 64 runs (160 atoms): 2,062 to 4,887 s each on 4 vCPUs (AMD EPYC, Intel Xeon).", "r²SCAN relaxation in our DFT code, 120 runs (160 atoms): 135 to 909 s each on 16 vCPUs (AMD EPYC, Intel Xeon).", "HSE06 single point in our DFT code, 3 runs (160 atoms): 547 to 818 s each on 16 vCPUs (AMD EPYC)."]}